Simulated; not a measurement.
{"series": "Knocking Ge, kicked with any ligands of its own, off bare Ge(100), with buckled dimers (p(2×2)), along the normal, after a modification (8 in the cell, or 6.3 per nm²)", "what_changes": "the modifier, and with it the site", "about": "These values are gathered from the members' own records, and the series may have further members that aren't given here. A pair of members is compared in the methods that have both. The methods disagree on it if two put it in opposite orders, each by more than any stated margin, and it's otherwise too close to tell if one is within that margin. Signs are counted likewise. A percentage is null where the mean size is within the margin. Agreement between methods doesn't show that they're right.", "quantities": [{"quantity": "the least kick that takes it off, in eV", "methods_and_checks": ["Molecular dynamics in r²SCAN in VASP, on few k-points, with each threshold found to within 3%. Where surfaces are compared, each has one site, chosen for its few bonds to the host, and beside a foreign atom if any is. It needn't be the easiest site. A group's atoms all get the same velocity, and the threshold for a recoil of just one of them could be quite different. A sample was searched again in other functionals. Three thresholds in r²SCAN were checked against electron-beam damage. A threshold's largest part is the energy to free an atom, which was checked by 24 elements' cohesive energies, without zero-point or spin–orbit terms. In r²SCAN those are a mean of 0.36 eV (6%) off, and the differences between elements 0.51 eV (25%), of which 94% have the right sign. The three thresholds meet the marks that were set beforehand, but those differences miss theirs, of 20%, so a comparison between elemental solids is rough."], "members": [{"member": "added Br: GeBr from atom 64, with 3 bonds to Ge", "r²SCAN": 6.84}, {"member": "added Cl: GeCl from atom 66, with 3 bonds to Ge", "r²SCAN": 6.34}, {"member": "added F: GeF from atom 64, with 3 bonds to Ge", "r²SCAN": 5.91}, {"member": "added HCl: GeHCl₂ from atom 46, with 1 bond to Ge", "r²SCAN": 3.06}, {"member": "added HF: GeF₂ from atom 60, with 2 bonds to Ge", "r²SCAN": 3.83}, {"member": "added O: Ge from atom 63, with 2 bonds to O", "r²SCAN": 12.1}]}, {"quantity": "the frozen removal energy, in eV", "methods_and_checks": ["In VASP, on few k-points. The energy to take the kicked atoms far away with every atom frozen, theirs and the slab's, as single points on the r²SCAN structure. The slab and the free atoms are each neutral, and each the lowest that a few starting spins led to. The other methods start from r²SCAN's electronic states, and only rVV10 has long-range dispersion. Nothing relaxes, so it's more than a desorption energy. It can't be measured."], "members": [{"member": "added Br: GeBr from atom 64, with 3 bonds to Ge", "r²SCAN": 4.79, "r²SCAN+rVV10": 5.1, "PBEsol": 4.67, "RPBE": 3.62, "HSE06": 4.83}, {"member": "added Cl: GeCl from atom 66, with 3 bonds to Ge", "r²SCAN": 4.82, "r²SCAN+rVV10": 5.09, "PBEsol": 4.69, "RPBE": 3.73, "HSE06": 4.87}, {"member": "added F: GeF from atom 64, with 3 bonds to Ge", "r²SCAN": 4.71, "r²SCAN+rVV10": 4.9, "PBEsol": 4.59, "RPBE": 3.71, "HSE06": 4.78}, {"member": "added HCl: GeHCl₂ from atom 46, with 1 bond to Ge", "r²SCAN": 2.31, "r²SCAN+rVV10": 2.63, "PBEsol": 2.35, "RPBE": 1.6, "HSE06": 2.21}, {"member": "added HF: GeF₂ from atom 60, with 2 bonds to Ge", "r²SCAN": 2.75, "r²SCAN+rVV10": 2.99, "PBEsol": 2.61, "RPBE": 1.72, "HSE06": 2.67}, {"member": "added O: Ge from atom 63, with 2 bonds to O", "r²SCAN": 8.37, "r²SCAN+rVV10": 8.48, "PBEsol": 8.51, "RPBE": 7.5, "HSE06": 8.34}], "agreement": {"margin": 0.1, "all methods": {"on_each_member's_sign": {"agree": 6, "disagree": 0}, "on_each_pair's_order": {"agree": 12, "disagree": 0, "too_close_to_tell": 3}}, "r²SCAN+rVV10 against r²SCAN": {"on_each_member's_sign": {"agree": 6, "disagree": 0}, "on_each_pair's_order": {"agree": 13, "disagree": 0, "too_close_to_tell": 2}, "mean_difference": 0.24, "mean_absolute_difference_as_percent_of_the_mean_size": 5.2, "mean_absolute_difference_in_changes_between_members_as_percent_of_their_mean_size": 3.9}, "PBEsol against r²SCAN": {"on_each_member's_sign": {"agree": 6, "disagree": 0}, "on_each_pair's_order": {"agree": 12, "disagree": 0, "too_close_to_tell": 3}, "mean_difference": -0.055, "mean_absolute_difference_as_percent_of_the_mean_size": 2.5, "mean_absolute_difference_in_changes_between_members_as_percent_of_their_mean_size": 5.2}, "RPBE against r²SCAN": {"on_each_member's_sign": {"agree": 6, "disagree": 0}, "on_each_pair's_order": {"agree": 12, "disagree": 0, "too_close_to_tell": 3}, "mean_difference": -0.978, "mean_absolute_difference_as_percent_of_the_mean_size": 21.2, "mean_absolute_difference_in_changes_between_members_as_percent_of_their_mean_size": 8.2}, "HSE06 against r²SCAN": {"on_each_member's_sign": {"agree": 6, "disagree": 0}, "on_each_pair's_order": {"agree": 12, "disagree": 0, "too_close_to_tell": 3}, "mean_difference": -0.00833, "mean_absolute_difference_as_percent_of_the_mean_size": 1.3, "mean_absolute_difference_in_changes_between_members_as_percent_of_their_mean_size": 3.6}}}]}